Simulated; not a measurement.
{"formula": "Hf2CuZn3", "space_group": "Pmm2", "property": "plasma frequency and Fermi velocity", "method": {"name": "r²SCAN", "program": "The DFT code and BoltzTraP2 26.3.1", "known_error": "In our tests on 28 metals, its plasma frequencies missed the measured ones by 13% in the median and were mostly too high, most of all in the magnets Fe and FeSn, at 1.7 and 2.6 times the measured."}, "notes": ["BoltzTraP2 interpolated the bands from 336 irreducible k-points. The sums over the Fermi surface are at 300 K, without spin–orbit coupling. The plasma frequency is Drude's, unscreened. All electrons are taken to have one mean free path λ, which isn't calculated. Correlations that make electrons heavier are left out."], "structure": {"cell": {"a": 3.088, "b": 4.252, "c": 7.375}, "sites": [["Hf", "1a", 0, 0, 0], ["Hf", "1b", 0, 0.5, 0.4806], ["Cu", "1c", 0.5, 0, 0.3247], ["Zn", "1c", 0.5, 0, 0.6562], ["Zn", "1d", 0.5, 0.5, 0.1565], ["Zn", "1d", 0.5, 0.5, 0.8219]], "relaxed_in": "r²SCAN", "starting_structure": "a calculated one from the Alexandria database"}, "values": {"plasma_frequency_eV": 4.82, "rms_fermi_velocity_1e5_m_per_s": 4.62, "resistivity_times_mean_free_path_1e-16_ohm_m2": 10.3, "lowest_plasma_frequency_eV": 3.99, "highest_plasma_frequency_eV": 5.84, "resistivity_times_mean_free_path_along_best_axis_1e-16_ohm_m2": 6.91, "resistivity_times_mean_free_path_along_worst_axis_1e-16_ohm_m2": 15.6}, "ground_state": {"method": "r²SCAN", "program": "dft", "energy_above_hull_meV_per_atom": 38, "magnetic_order": "none"}, "notes_on_the_results": {"notes": ["The plasma frequency is 5.84 eV along a, 4.43 along b and 3.99 along c, with a root mean square of 4.82. On their own k-mesh, these sums have 0.67 states per eV and atom at the Fermi level.", "The resistivity times λ is 6.91 × 10⁻¹⁶ Ω m² along a, 12.0 along b and 15.6 along c, with a harmonic mean of 10.3."]}, "run_times": {"this_property": ["r²SCAN single point with band energies, 2 runs (6 atoms, 448 k-points): 31 s (bands at 144 k-points) and 37 s (bands at 320 k-points) on 4 vCPUs (AMD EPYC).", "r²SCAN single point with band energies (6 atoms, 448 k-points, bands at 336 k-points): 15 s on 16 vCPUs (AMD EPYC).", "BoltzTraP2, band interpolation and Boltzmann transport, 2 runs (6 atoms): 6 s (5 bands, 144 irreducible k-points) and 7 s (6 bands, 336 irreducible k-points) on 4 vCPUs (AMD EPYC).", "Together these used 9.4 vCPU-minutes."]}}